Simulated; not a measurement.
{"formula": "Ti3TaTe8", "space_group": "R-3m", "property": "orbital make-up of the electronic states", "method": {"name": "r²SCAN+rVV10, with Löwdin's projections of the states", "program": "our DFT code", "known_error": "In our tests on 61 crystals, our DFT code and VASP agreed within 0.05 eV on a centre and 1 point on a share nine times in ten, but another choice of orbitals often changes a share by 10 to 60% of itself, and typically moves a centre by 0.1 eV, or by 0.3 for an early metal's d and 0.7 for a metal's p."}, "notes": ["Our DFT code projects the states on free atoms' orbitals, made orthogonal by Löwdin's method, and our own script averages over energy, so counts and shares are approximate.", "A shell's centre is the mean energy of the middle 80% of its filled states, over all its element's atoms, and its marks are the means around their 10% and 90% points. Its count includes its share of the bonds, so a formally empty shell has one too.", "Energies are from the Fermi level, and states are counted down to −17 eV. A shell may have gaps between its marks, so its centre is a mean and needn't be a level. Weight in a distant band can pull a mark far out, and the centre too.", "Densities of states are of both spins, and are converged to about 5%, except beside narrow peaks and in dips. Those at the Fermi level are averaged over about 0.1 eV, so beside a steep edge they take in its tail.", "The rest of the states lies in shells that aren't named, such as most elements' outer s, or in no orbital, as between the atoms. Most metals' empty p shells aren't projected on, so their neighbours' counts and shares take in part of that weight.", "These states are calculated without spin–orbit coupling, which would split Ta 5d and Te 5p."], "structure": {"cell": {"a": 7.494, "c": 20.801}, "sites": [["Ti", "9d", 0.5, 0, 0.5], ["Ta", "3b", 0, 0, 0.5], ["Te", "6c", 0, 0, 0.2495], ["Te", "18h", 0.1655, 0.8345, 0.0831]], "relaxed_in": "r²SCAN+rVV10", "starting_structure": "a calculated one from the Alexandria database"}, "values": {"filled_shells": {"Ti 3d": {"electrons_per_atom": 2.8, "centre_eV": -2.34, "lower_mark_eV": -5.8, "upper_mark_eV": -0.5}, "Ta 5d": {"electrons_per_atom": 4.0, "centre_eV": -2.93, "lower_mark_eV": null, "upper_mark_eV": -0.5}, "Te 5s": {"electrons_per_atom": 1.8, "centre_eV": -11.33, "lower_mark_eV": -12.2, "upper_mark_eV": -8.2}, "Te 5p": {"electrons_per_atom": 4.3, "centre_eV": -2.94, "lower_mark_eV": -4.8, "upper_mark_eV": -1.2}}, "states_at_the_fermi_level_per_eV_per_atom": 0.42, "mean_states_per_eV_per_atom_in_ranges_from_the_fermi_level": {"−1.5 to 0 eV": 0.44, "−0.3 to 0 eV": 0.37, "0 to 0.3 eV": 0.61, "0 to 1.5 eV": 0.96}, "shares_at_the_fermi_level_percent": {"Ti 3d": 54, "Ta 5d": 21, "Te 5p": 20, "Te 5s": 1, "the rest": 4}, "states_at_the_fermi_level_per_eV_per_atom_of_its_element": {"Ti 3d": 0.92, "Ta 5d": 1.06, "Te 5s": 0.006, "Te 5p": 0.13}}, "ground_state": {"method": "r²SCAN+rVV10", "program": "our DFT code", "energy_above_hull_meV_per_atom": 16, "magnetic_order": "none"}, "notes_on_the_results": {"notes": ["Part of Ta 5d lies far down, among the s bands, which pull its lower mark down to −7.4 eV, so that isn't given as a value.", "Within 1.5 eV of the Fermi level the density of states, per eV and atom and averaged over about 0.1 eV, is highest (2.13) at +1.25 eV. Within 1.5 eV of the Fermi level it is lowest (0.24) at −0.50 eV."]}, "run_times": {"this_property": ["Our DFT code, r²SCAN+rVV10 single point with density of states (12 atoms, 6×6×6 k-mesh, 11×11×11 k-mesh for the density of states): 37 s on 16 vCPUs (AMD EPYC)."]}}